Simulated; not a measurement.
{"material": "amorphous SiO₂/largely crystalline HfO₂ with an oxide layer of Ac, at 10.9×10¹⁴ cations/cm²", "family": "thinner and thicker dipole layers between amorphous silica and largely crystalline hafnia", "design": {"dopant": "Ac", "codopant": null, "share": 50, "cations": 12}, "added_cations_1e14_per_cm2": {"Ac": 10.88}, "method": "Learned potentials made this structure. NEP89 quenched the two films, and PET-MAD relaxed them, and then, with every mass set to 25 u, melted the middle of the stack at 5000 K, held it at 3200 K for 4.5 ps, cooled it to 1400 K in 9 ps and then to 100 K, and relaxed it. r²SCAN at 500 eV (PAW, Γ point, dipole correction) then relaxed it for up to 12 steps, towards 0.12 eV/Å. Atoms tagged 0 stayed where the potentials put them, and those tagged 2 moved as one body. The undoped stacks' and crystalline oxides' values were calculated beforehand in the DFT code, with the same PAW files. A threshold shift is the vacuum step of a blank, which is the same stack with a layer of HfO₂, less this stack's. The blank's layer has as many cations as this one. What HSE06 adds to the blank is taken from a blank with eight. No cell was tested for whether bonds still join the silica to the hafnia.", "check_against_measurements": "At this dose the method failed its check. With La, Al and Y, mean shifts from the blank were 0.37 V off, where predicting no shift gives 0.29, though the three came out in the measured order. From the stack with no layer, which wasn't the check's zero, they were 0.20 V off. The measured values were interpolated or scaled from other doses, and the other elements and quantities are unchecked at this one. No measured shift was compared for Ac.", "limits": "There is no silicon channel, gate metal or fixed charge, and the layer was put at the interface by hand. The potentials have no explicit long-range electrostatics. PET-MAD's energies favour large dipoles more than r²SCAN's do, so it probably exaggerates differences between layers. The slab's free faces can set its gap. The melt's height is fixed by an assumed volume for each oxide, which the added thickness mostly repeats.", "note": "This is one small glass. Its step scatters from glass to glass by 0.6 to 1.2 V, depending on the layer, so only the mean of many is a prediction. A state's shares are as the DFT code divides it among the atoms, and another division would give other shares.", "zero_of_the_shifts": "The blank only adds HfO₂ to HfO₂, which should shift nothing, yet its vacuum step lies 0.41 ± 0.05 V from that of the stack with no layer, for an unknown cause. So the zero of these shifts is unsure by about that much, and those from the blank were mostly more negative than the measured ones.", "threshold_shift_of_all_cells_V": {"mean": -0.761, "standard_error": 0.081, "cells": 127, "mean_from_the_stack_with_no_layer": -0.349}, "r2SCAN": {"vacuum_step_hafnia_less_silica_eV": -0.958, "slab_gap_eV": 3.999, "highest_filled_state_shares": {"O": 0.95, "Si": 0.02, "Hf": 0.01, "Ac": 0.03}, "lowest_empty_state_shares": {"O": 0.37, "Si": 0.0, "Hf": 0.63, "Ac": 0.0}, "threshold_shift_V": -0.139, "largest_force_left_eV_per_angstrom": 0.096, "dopants": {"Ac": {"effective_coordination_number": 5.94, "oxygen_bond_angstrom": 2.551, "share_of_its_oxygens_on_Si": 0.6, "share_of_its_oxygens_on_Hf": 0.46}}, "Si_O_Si_bridges": 35, "oxygens_on_one_Si": 26, "O_O_bonds": 0}, "structure_from_the_learned_potentials": {"cell_angstrom": [10.5, 10.5, 32.0], "elements": "O O Si O Si Si Si O O O O Si O O O O O O O Si O Si O Si O Si Si O O Si O Si O O O O O Si O O Si O Si Si O O Si O O O O Si Si O O O Si O Si O O O O O O O O Si O Si Si O O O O O Hf O O Hf Hf Hf O O Hf O O O O O Hf O O Hf Hf Hf Hf O O O O O Hf O Hf O O O Hf O O O O O O O Hf Hf Hf Hf Hf O Hf Hf O O O O O O Hf O O Hf O O O Hf O O Hf O O O O O Ac O Ac O Ac O Ac O O O O O Ac O O O O Ac Ac O Ac O O Ac Ac Ac Ac O", "tags": "101011100100100101101010100100100100001110111010000001001110011101100010112121111111211222211212121111211221211222221111112121111111211112211111111111111111111111111111111111", "positions_angstrom": [[3.576, 1.18, 9.963], [4.858, 1.587, 7.634], [4.963, 6.862, 9.528], [4.294, 5.002, 6.712], [1.158, 5.349, 12.109], [0.492, 5.813, 17.825], [8.057, 3.384, 17.675], [9.667, 4.363, 6.117], [8.791, 8.791, 8.26], [2.414, 1.722, 12.356], [9.619, 6.216, 7.78], [8.195, 3.984, 6.738], [5.772, 7.978, 10.33], [8.882, 0.385, 5.166], [7.023, 5.058, 6.381], [8.347, 2.63, 11.879], [2.601, 3.229, 5.901], [0.182, 4.513, 11.137], [2.669, 4.693, 12.281], [2.325, 1.642, 6.002], [2.983, 4.032, 18.205], [7.65, 1.052, 6.011], [4.777, 6.75, 17.053], [9.894, 7.629, 8.516], [8.735, 8.194, 14.922], [5.708, 5.776, 6.969], [1.197, 8.036, 6.241], [5.887, 6.14, 14.879], [0.794, 8.129, 7.838], [0.125, 5.529, 6.686], [1.408, 6.902, 11.654], [8.999, 10.402, 8.266], [2.305, 1.253, 7.605], [3.09, 6.206, 15.027], [0.942, 1.291, 5.259], [7.701, 0.554, 7.563], [5.988, 5.991, 8.557], [3.509, 1.893, 8.512], [0.708, 9.432, 11.091], [4.963, 3.646, 14.804], [5.944, 4.686, 14.075], [0.524, 9.231, 5.388], [8.824, 8.891, 13.458], [3.801, 1.662, 11.549], [5.381, 5.122, 12.598], [8.339, 3.732, 8.334], [4.472, 6.904, 15.424], [3.242, 3.494, 8.521], [4.696, 9.592, 7.078], [5.389, 7.23, 6.308], [7.774, 2.646, 5.958], [4.857, 0.524, 6.376], [4.173, 8.086, 6.985], [7.594, 1.62, 14.346], [3.883, 7.493, 8.479], [3.593, 0.827, 5.393], [4.163, 4.686, 11.628], [3.29, 9.116, 18.151], [8.347, 2.798, 13.526], [1.544, 5.079, 7.346], [6.196, 0.616, 5.478], [4.479, 3.141, 11.278], [0.621, 5.379, 13.628], [9.874, 7.275, 10.083], [0.556, 6.672, 5.62], [8.932, 0.371, 9.814], [4.193, 5.745, 10.418], [10.387, 0.167, 5.746], [2.803, 8.039, 6.124], [2.924, 4.26, 7.116], [0.223, 7.963, 11.331], [10.269, 0.291, 7.356], [7.802, 8.791, 19.579], [8.489, 1.091, 24.057], [6.104, 4.568, 25.011], [7.138, 1.978, 17.588], [1.829, 6.314, 25.988], [5.084, 6.327, 23.621], [9.43, 2.962, 16.938], [1.834, 6.403, 22.247], [3.458, 4.263, 20.097], [2.571, 0.184, 16.935], [7.132, 4.556, 17.015], [8.422, 8.051, 23.915], [9.514, 1.066, 25.765], [2.585, 2.825, 24.037], [4.171, 1.011, 16.093], [6.102, 1.068, 25.018], [8.3, 2.816, 26.112], [3.159, 8.066, 25.949], [6.992, 6.32, 24.392], [9.766, 9.772, 21.468], [1.357, 1.747, 16.38], [1.829, 9.812, 25.991], [4.145, 8.09, 24.241], [6.993, 2.817, 24.393], [3.704, 10.181, 20.001], [8.298, 6.31, 26.108], [6.912, 6.756, 21.986], [4.942, 5.773, 19.657], [1.878, 9.604, 20.739], [0.615, 4.816, 22.432], [9.516, 4.566, 25.753], [7.767, 1.16, 20.344], [5.904, 1.722, 21.088], [3.155, 1.064, 25.939], [0.078, 2.808, 25.049], [5.033, 9.79, 23.72], [6.992, 9.818, 24.396], [8.416, 4.651, 23.97], [2.628, 6.2, 24.161], [8.298, 9.812, 26.118], [0.077, 6.314, 25.052], [0.076, 9.812, 25.061], [6.102, 8.068, 25.02], [0.789, 4.561, 26.825], [4.14, 4.536, 24.15], [4.149, 1.037, 24.09], [4.902, 6.718, 21.436], [1.146, 2.9, 22.486], [7.414, 0.078, 18.614], [7.338, 2.609, 22.358], [9.514, 8.066, 25.761], [8.207, 8.342, 21.562], [3.157, 4.568, 25.937], [1.69, 6.969, 17.866], [5.048, 2.792, 23.487], [0.676, 7.833, 22.853], [7.129, 9.69, 16.786], [0.463, 1.047, 22.913], [3.606, 7.176, 18.657], [2.567, 9.882, 24.075], [0.789, 1.066, 26.834], [8.908, 1.08, 22.033], [2.55, 6.326, 20.305], [5.119, 3.149, 20.039], [0.324, 4.93, 19.129], [1.828, 2.813, 25.986], [0.788, 8.06, 26.833], [4.629, 8.291, 20.12], [1.134, 9.678, 22.553], [2.571, 0.956, 18.774], [7.288, 10.06, 22.381], [3.693, 4.98, 22.111], [5.495, 0.473, 19.415], [8.35, 3.749, 19.203], [9.572, 0.727, 15.842], [3.449, 7.842, 22.355], [6.589, 10.116, 10.683], [9.953, 2.646, 13.919], [7.419, 7.161, 16.849], [4.952, 0.671, 12.147], [0.876, 7.343, 15.192], [4.203, 0.782, 21.771], [9.815, 10.185, 13.541], [7.414, 9.371, 12.795], [4.594, 8.454, 15.036], [0.738, 5.1, 16.391], [0.09, 1.115, 11.69], [9.547, 7.106, 20.771], [2.187, 2.881, 20.851], [9.99, 2.643, 21.249], [9.616, 7.789, 12.531], [8.447, 4.605, 10.406], [5.791, 10.485, 14.682], [9.725, 6.871, 17.53], [8.827, 4.834, 21.2], [9.481, 0.239, 18.302], [1.04, 9.501, 16.323], [0.061, 8.73, 19.156], [1.746, 3.62, 14.828], [5.008, 3.16, 17.209], [0.537, 2.533, 18.816], [7.51, 4.218, 13.831]]}, "structure_after_r2SCAN": {"cell_angstrom": [10.5, 10.5, 32.0], "elements": "O O Si O Si Si Si O O O O Si O O O O O O O Si O Si O Si O Si Si O O Si O Si O O O O O Si O O Si O Si Si O O Si O O O O Si Si O O O Si O Si O O O O O O O O Si O Si Si O O O O O Hf O O Hf Hf Hf O O Hf O O O O O Hf O O Hf Hf Hf Hf O O O O O Hf O Hf O O O Hf O O O O O O O Hf Hf Hf Hf Hf O Hf Hf O O O O O O Hf O O Hf O O O Hf O O Hf O O O O O Ac O Ac O Ac O Ac O O O O O Ac O O O O Ac Ac O Ac O O Ac Ac Ac Ac O", "tags": "101011100100100101101010100100100100001110111010000001001110011101100010112121111111211222211212121111211221211222221111112121111111211112211111111111111111111111111111111111", "positions_angstrom": [[3.594, 1.192, 9.954], [4.858, 1.587, 7.634], [4.979, 6.88, 9.524], [4.294, 5.002, 6.712], [1.239, 5.416, 12.01], [0.649, 6.086, 17.735], [8.206, 3.602, 17.556], [9.667, 4.363, 6.117], [8.791, 8.791, 8.26], [2.49, 1.808, 12.346], [9.619, 6.216, 7.78], [8.195, 3.984, 6.738], [5.816, 7.988, 10.283], [8.882, 0.385, 5.166], [7.023, 5.058, 6.381], [8.349, 2.765, 11.79], [2.601, 3.229, 5.901], [0.289, 4.556, 11.033], [2.741, 4.735, 12.239], [2.325, 1.642, 6.002], [3.181, 4.371, 18.143], [7.65, 1.052, 6.011], [4.876, 7.083, 16.903], [9.894, 7.629, 8.516], [8.818, 8.349, 14.846], [5.708, 5.776, 6.969], [1.197, 8.036, 6.241], [5.961, 6.311, 14.754], [0.794, 8.129, 7.838], [0.125, 5.529, 6.686], [1.524, 6.95, 11.49], [8.999, 10.402, 8.266], [2.305, 1.253, 7.605], [3.183, 6.272, 14.931], [0.942, 1.291, 5.259], [7.701, 0.554, 7.563], [5.988, 5.991, 8.557], [3.509, 1.893, 8.512], [0.783, 9.502, 10.92], [4.989, 3.822, 14.775], [6.009, 4.812, 14.032], [0.524, 9.231, 5.388], [8.963, 9.009, 13.372], [3.862, 1.715, 11.535], [5.463, 5.174, 12.518], [8.339, 3.732, 8.334], [4.53, 7.066, 15.274], [3.242, 3.494, 8.521], [4.696, 9.592, 7.078], [5.389, 7.23, 6.308], [7.774, 2.646, 5.958], [4.857, 0.524, 6.376], [4.173, 8.086, 6.985], [7.655, 1.74, 14.265], [3.883, 7.493, 8.479], [3.593, 0.827, 5.393], [4.227, 4.717, 11.588], [3.282, 9.411, 18.137], [8.397, 2.919, 13.438], [1.544, 5.079, 7.346], [6.196, 0.616, 5.478], [4.54, 3.18, 11.202], [0.71, 5.506, 13.524], [9.883, 7.306, 10.086], [0.556, 6.672, 5.62], [8.946, 0.39, 9.791], [4.197, 5.764, 10.376], [10.387, 0.167, 5.746], [2.803, 8.039, 6.124], [2.924, 4.26, 7.116], [0.342, 8.039, 11.254], [10.269, 0.291, 7.356], [8.084, 9.062, 19.589], [8.693, 1.517, 23.951], [6.311, 5.005, 24.895], [7.372, 2.148, 17.506], [2.036, 6.751, 25.872], [5.29, 6.769, 23.525], [9.594, 3.229, 16.825], [1.972, 6.852, 22.122], [3.662, 4.635, 20.009], [2.687, 0.414, 16.784], [7.19, 4.687, 16.88], [8.652, 8.467, 23.831], [9.721, 1.502, 25.65], [2.788, 3.262, 23.932], [4.282, 1.125, 15.901], [6.31, 1.504, 24.902], [8.507, 3.252, 25.996], [3.366, 8.503, 25.833], [7.199, 6.757, 24.277], [10.005, 10.182, 21.429], [1.502, 1.979, 16.301], [2.037, 10.248, 25.875], [4.338, 8.528, 24.116], [7.2, 3.253, 24.277], [3.892, 10.548, 19.861], [8.505, 6.746, 25.992], [7.162, 7.124, 21.912], [5.119, 6.155, 19.579], [2.085, 10.055, 20.66], [0.828, 5.222, 22.384], [9.723, 5.003, 25.637], [7.972, 1.454, 20.252], [6.124, 2.068, 20.938], [3.362, 1.5, 25.823], [0.285, 3.244, 24.934], [5.242, 10.225, 23.628], [7.2, 10.254, 24.28], [8.624, 5.054, 23.867], [2.818, 6.628, 24.048], [8.505, 10.248, 26.003], [0.284, 6.75, 24.936], [0.284, 10.248, 24.945], [6.309, 8.504, 24.904], [0.996, 4.998, 26.71], [4.334, 4.986, 24.027], [4.36, 1.475, 23.974], [5.127, 7.149, 21.314], [1.349, 3.31, 22.378], [7.636, 0.286, 18.529], [7.529, 2.989, 22.238], [9.722, 8.503, 25.646], [8.528, 8.697, 21.526], [3.364, 5.004, 25.822], [1.865, 7.218, 17.734], [5.246, 3.238, 23.401], [0.97, 8.317, 22.929], [7.209, 9.818, 16.794], [0.661, 1.482, 22.882], [3.75, 7.484, 18.534], [2.794, 10.333, 23.977], [0.996, 1.503, 26.719], [9.114, 1.481, 21.919], [2.693, 6.725, 20.198], [5.31, 3.503, 19.927], [0.497, 5.25, 19.084], [2.035, 3.249, 25.87], [0.995, 8.497, 26.717], [4.828, 8.668, 19.972], [1.347, 10.137, 22.462], [2.907, 1.354, 18.574], [7.52, 10.409, 22.3], [3.898, 5.431, 22.002], [5.699, 0.821, 19.29], [8.504, 4.045, 19.07], [9.709, 0.98, 15.724], [3.655, 8.254, 22.231], [6.598, 10.17, 10.612], [10.001, 2.756, 13.783], [7.54, 7.264, 16.742], [5.015, 0.74, 12.125], [0.976, 7.535, 15.038], [4.431, 1.173, 21.663], [9.95, 10.3, 13.45], [7.565, 9.418, 12.654], [4.508, 8.585, 14.77], [0.867, 5.327, 16.33], [0.167, 1.26, 11.624], [9.973, 7.485, 20.865], [2.413, 3.247, 20.778], [10.207, 3.021, 21.144], [9.84, 7.879, 12.545], [8.5, 4.736, 10.4], [5.921, 10.518, 14.564], [9.873, 7.127, 17.491], [9.064, 5.196, 21.031], [9.674, 0.501, 18.214], [1.158, 9.714, 16.215], [0.333, 9.027, 19.006], [2.04, 3.878, 14.77], [5.118, 3.141, 17.205], [0.752, 2.869, 18.666], [7.572, 4.343, 13.771]]}, "run_times": ["melt and quench of 2 cells with the learned potential PET-MAD, 64 runs (174 atoms): 2,699 to 5,147 s each on 4 vCPUs (AMD EPYC, Intel Xeon).", "r²SCAN relaxation, 128 runs (174 atoms): 419 to 4,135 s each on 16 vCPUs (AMD EPYC, Intel Xeon).", "a step, with no result as it stopped with an error, 8 runs: 7 to 9 s each on 16 vCPUs (AMD EPYC, Intel Xeon)."]}